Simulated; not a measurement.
{"formula": "GaCrAsO6", "space_group": "P4_2nm", "property": "dielectric response", "method": {"name": "r²SCAN+U (U = 1 eV on Cr) finite displacements for the vibrations and the Born charges, by forces and Berry phases, and HSE06 perturbation theory for the electronic permittivity, at 0 K, in its magnetic order", "program": "dft", "known_error": "In our tests of this method on magnetic insulators in which HSE06 gave a value, most of them with a U, the electronic permittivity was typically 5% from the measured one (12 crystals, whose mean errors reached 10%), and the static one typically 7% (15, many measured at room temperature, whose mean errors reached 21%)."}, "notes": ["Perturbation theory here doesn't take r²SCAN with spin, so the electronic permittivity is HSE06's, on the same structure.", "The indices and the reflectance, at normal incidence, hold well below the gap and above the vibrations, and the polarisability is by Clausius and Mossotti's relation. A single permittivity is a mean over directions, and the single index and the reflectance follow from the mean electronic permittivity. The principal indices are listed lowest first, and the birefringence is their spread.", "Tensors have x along a and y in the plane of a and b, and a Born tensor is that of the atom at its site's listed position, with a row for each direction of the field. An element's sites are numbered in the structure's order.", "The listed frequencies are harmonic, at Γ and transverse, with each degenerate set given once, and a negative one is imaginary. Stability away from Γ wasn't calculated.", "The remaining notes are on the crystal's structure and ground state.", "r²SCAN+U can choose the wrong magnetic order, or give one to a crystal that really has none."], "caution": "Some of these results are doubtful; see the notes after them.", "values": {"static_permittivity": null, "electronic_permittivity": 5.46, "ionic_permittivity": null, "refractive_index": 2.34, "principal_refractive_indices": [2.315, 2.315, 2.381], "birefringence": 0.066, "reflectance_below_the_gap": 0.161, "electronic_polarisability_Å3_per_formula_unit": 12.1, "static_permittivity_tensor": null, "electronic_permittivity_tensor": [[5.36, 0, 0], [0, 5.36, 0], [0, 0, 5.67]], "born_charges_e": [{"site": "Ga", "mean": 3.42, "tensor": [[3.29, -0.14, 0], [-0.14, 3.29, 0], [0, 0, 3.69]]}, {"site": "Cr", "mean": 5.37, "tensor": [[5.24, -1.32, 0], [-1.32, 5.24, 0], [0, 0, 5.65]]}, {"site": "As", "mean": 6.17, "tensor": [[6.4, -0.41, 0], [-0.41, 6.4, 0], [0, 0, 5.72]]}, {"site": "O1", "mean": -2.16, "tensor": [[-1.73, -0.26, 0.17], [-0.26, -1.73, 0.17], [-0.41, -0.41, -3.02]]}, {"site": "O2", "mean": -2.58, "tensor": [[-2.94, -1.7, -0.19], [-1.7, -2.94, -0.19], [-0.21, -0.21, -1.86]]}, {"site": "O3", "mean": -2.74, "tensor": [[-2.79, -1.32, 0.92], [-1.32, -2.79, 0.92], [0.59, 0.59, -2.65]]}], "infrared_active_frequencies_cm-1": [-110, 163, 185, 246, 293, 319, 329, 346, 380, 405, 407, 475, 492, 541, 555, 581, 596, 609, 645, 650, 772, 784], "permittivity_that_each_adds": null, "other_optical_frequencies_cm-1": [154, 205, 240, 297, 311, 342, 391, 449, 473, 569, 624, 663, 702, 742, 818], "highest_polar_longitudinal_frequency_cm-1": 836}, "structure": {"cell": {"a": 4.417, "c": 8.721}, "sites": [["Ga", "2a", 0, 0, 0], ["Cr", "2a", 0, 0, 0.3307], ["As", "2a", 0, 0, 0.6647], ["O", "4c", 0.1882, 0.1882, 0.5043], ["O", "4c", 0.1957, 0.1957, 0.8239], ["O", "4c", 0.206, 0.206, 0.1684]], "relaxed_in": "r²SCAN+U (U = 1 eV on Cr)", "starting_structure": "a calculated one from the Alexandria database"}, "ground_state": {"method": "r²SCAN+U", "program": "dft", "energy_above_hull_meV_per_atom": 36, "magnetic_order": "ferromagnetic"}, "notes_on_the_results": {"notes": ["The static permittivity is too unsure to count as a result. A vibration at Γ is imaginary, at 110i cm⁻¹, so in r²SCAN+U the crystal would distort, unless zero-point motion or heat holds it. The ions' response holds only at a minimum. Moving the atoms along the vibration at 110i cm⁻¹ would lower the space group to Cm or Pc, or further, depending on how its components are combined. From the electrons and the real vibrations alone, the static permittivity would be 27.6 in the plane of a and b and 15.8 along c, with a mean of 23.6. That leaves out a polar vibration that came out imaginary or at zero, so a real crystal's value may be far higher for a field along that vibration's dipole.", "The lowest optical vibration's kinetic energy is 50% O, 31% As and 19% Ga, and the highest one's 100% O.", "By site, the lowest vibration's kinetic energy is 31% As, 25% O1, 22% O3 and 19% Ga.", "Where the gap without exact exchange is narrow or closed, as it is here, HSE06's electronic permittivity can be far off.", "For comparison, the crystal was relaxed again and calculated wholly in PBEsol, with a U of 2.8 eV on Cr. Its volume there is 0.6% larger. Its gap on the k-mesh is then 0.30 eV. That gives a mean electronic permittivity of 9.08 and a static one of 32.8, with the lowest vibration at 106 cm⁻¹. That relaxation, and any run in PBEsol with phonons or Berry phases, count in this record's times, but not in its values.", "The remaining notes are on the crystal's structure and ground state.", "In our tests on oxides of tetravalent or pentavalent Cr, so narrow a gap in r²SCAN with a U was typically a quarter of HSE06's. So it may be several times too narrow, though the only one that we could set against measurement was too wide."]}, "run_times": {"this_property": ["r²SCAN+U finite-difference Γ-point phonons with their ground state (18 atoms, 216 k-points, spin-polarised): 6.4 min on 16 vCPUs (AMD EPYC).", "r²SCAN+U single point with Berry-phase polarisation, 22 runs (18 atoms, 405 k-points, spin-polarised): 17 to 90 s each on 16 vCPUs (AMD EPYC), summing to 18 min.", "HSE06 single point (18 atoms, 75 k-points, spin-polarised): 2.1 min on 16 vCPUs (AMD EPYC).", "HSE06 DFPT permittivity and Born charges with their ground state (18 atoms, 75 k-points, further k-points of its own for the field's response, spin-polarised): 3.8 min on 32 vCPUs (AMD EPYC).", "PBEsol+U single point, 10 runs (18 atoms, spin-polarised): from 10 s (36 k-points, light settings) to 38 s (288 k-points) on 4 vCPUs (AMD EPYC), summing to 2.9 min.", "PBEsol+U search for the lowest filling of the orbitals, 2 runs (18 atoms, 18 k-points, spin-polarised, light settings): 9 to 33 s each on 4 vCPUs (AMD EPYC).", "PBEsol+U relaxation (18 atoms, 100 k-points, spin-polarised, 5 steps): 16 s on 16 vCPUs (AMD EPYC).", "PBEsol+U single point with band energies (18 atoms, 216 k-points, bands at 93 k-points, spin-polarised): 22 s on 16 vCPUs (AMD EPYC).", "PBEsol+U single point with band energies, 2 runs (18 atoms, 216 k-points, spin-polarised): 28 s (bands at 6 k-points) and 30 s (bands at 10 k-points) on 4 vCPUs (AMD EPYC).", "PBEsol+U DFPT Γ-point phonons, permittivity and Born charges with their ground state (18 atoms, 216 k-points, further k-points of its own for the field's response, spin-polarised): 2.1 min on 16 vCPUs (AMD EPYC).", "Together these used 10 vCPU-hours."]}}